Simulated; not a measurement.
{"formula": "ScCu5Al7", "space_group": "Imm2", "property": "orbital make-up of the electronic states", "method": {"name": "r²SCAN, with Löwdin's projections of the states", "program": "our DFT code", "known_error": "In our tests on 61 crystals, our DFT code and VASP agreed within 0.05 eV on a centre and 1 point on a share nine times in ten, but another choice of orbitals often changes a share by 10 to 60% of itself, and typically moves a centre by 0.1 eV, or by 0.3 for an early metal's d and 0.7 for a metal's p."}, "notes": ["Our DFT code projects the states on free atoms' orbitals, made orthogonal by Löwdin's method, and our own script averages over energy, so counts and shares are approximate.", "A shell's centre is the mean energy of the middle 80% of its filled states, over all its element's atoms, and its marks are the means around their 10% and 90% points. Its count includes its share of the bonds, so a formally empty shell has one too.", "Energies are from the Fermi level, and states are counted down to −12 eV, or −17 for Sc 3d and Al 3p. A shell may have gaps between its marks, so its centre is a mean and needn't be a level. Weight in a distant band can pull a mark far out, and the centre too.", "Densities of states are of both spins, and are converged to about 5%, except beside narrow peaks and in dips. Those at the Fermi level are averaged over about 0.1 eV, so beside a steep edge they take in its tail.", "The rest of the states lies in shells that aren't named, such as most elements' outer s, or in no orbital, as between the atoms. Most metals' empty p shells aren't projected on, so their neighbours' counts and shares take in part of that weight.", "The d shell of Sc is wide enough to take in part of the neighbours' states, so its weight in the filled states and at the Fermi level can be too high."], "structure": {"cell": {"a": 5.031, "b": 8.586, "c": 8.548}, "sites": [["Sc", "2a", 0, 0, 0], ["Cu", "2b", 0, 0.5, 0.2688], ["Cu", "8e", 0.2488, 0.2534, 0.744], ["Al", "2a", 0, 0, 0.3473], ["Al", "2a", 0, 0, 0.6568], ["Al", "2b", 0, 0.5, 0.7231], ["Al", "4d", 0, 0.2976, 0.4884], ["Al", "4d", 0, 0.3447, 0.0034]], "relaxed_in": "r²SCAN", "starting_structure": "a calculated one from the Alexandria database"}, "values": {"filled_shells": {"Sc 3d": {"electrons_per_atom": 2.1, "centre_eV": -1.98, "lower_mark_eV": -5.6, "upper_mark_eV": -0.3}, "Cu 3d": {"electrons_per_atom": 9.7, "centre_eV": -4.11, "lower_mark_eV": -5.3, "upper_mark_eV": -2.9}, "Al 3p": {"electrons_per_atom": 2.5, "centre_eV": -4.2, "lower_mark_eV": -8.5, "upper_mark_eV": -1.0}}, "states_at_the_fermi_level_per_eV_per_atom": 0.23, "mean_states_per_eV_per_atom_in_ranges_from_the_fermi_level": {"−1.5 to 0 eV": 0.31, "−0.3 to 0 eV": 0.26, "0 to 0.3 eV": 0.22, "0 to 1.5 eV": 0.32}, "shares_at_the_fermi_level_percent": {"Al 3p": 45, "Sc 3d": 22, "Cu 3d": 10, "the rest": 23}, "states_at_the_fermi_level_per_eV_per_atom_of_its_element": {"Sc 3d": 0.67, "Cu 3d": 0.063, "Al 3p": 0.19}}, "ground_state": {"method": "r²SCAN", "program": "our DFT code", "energy_above_hull_meV_per_atom": 0, "magnetic_order": "none"}, "notes_on_the_results": {"notes": ["Within 1.5 eV of the Fermi level the density of states, per eV and atom and averaged over about 0.1 eV, is highest (0.49) at the upper end of that range. Within 1.5 eV of the Fermi level it is lowest (0.22) at +0.15 eV."]}, "run_times": {"this_property": ["Our DFT code, r²SCAN single point with density of states (13 atoms, 8×8×8 k-mesh, 15×15×15 k-mesh for the density of states): 73 s on 16 vCPUs (AMD EPYC)."]}}